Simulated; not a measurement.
{"formula": "Ca2Ir2GaAl", "space_group": "Ibam", "property": "Bader charges", "method": {"name": "r²SCAN, with Bader's analysis of the density", "program": "our DFT code", "known_error": "In our tests on over 100 crystals, our DFT code's and VASP's mean charges of an element differed by 0.01 e in the median, and by about 0.3 e at most, in perchlorates, where our DFT code's match a calculation with all the electrons."}, "notes": ["A Bader charge is not an oxidation state: in a salt it's usually smaller, and in an alloy it also counts how the atoms share the space.", "Our own script averages the atoms' charges, and gives any maximum of the density on a bond between two like atoms of a non-metal or metalloid to those atoms.", "Electrons between the atoms, as in an electride, count as an atom's unless the density has a maximum there.", "The values leave out spin–orbit coupling."], "structure": {"cell": {"a": 5.893, "b": 13.974, "c": 5.908}, "sites": [["Ca", "8j", 0.2461, 0.1743, 0], ["Ir", "8j", 0.2437, 0.4002, 0], ["Ga", "4a", 0, 0, 0.25], ["Al", "4b", 0.5, 0, 0.25]], "relaxed_in": "r²SCAN", "starting_structure": "a calculated one from the Alexandria database"}, "values": {"mean_charges_e": {"Ca": 1.36, "Ir": -2.55, "Ga": 0.45, "Al": 1.93}, "mean_basin_volumes_Å3": {"Ca": 14.5, "Ir": 36.1, "Ga": 14.0, "Al": 6.5}}, "ground_state": {"method": "r²SCAN", "program": "our DFT code", "energy_above_hull_meV_per_atom": 63, "magnetic_order": "none"}, "run_times": {"this_property": ["Our DFT code, r²SCAN single point with Bader charges (12 atoms, 432 k-points): 13 s on 16 vCPUs (AMD EPYC)."]}}